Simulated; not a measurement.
{"formula": "Ni5GaAl2", "space_group": "I4/mmm", "property": "orbital make-up of the electronic states", "method": {"name": "r²SCAN, with Löwdin's projections of the states", "program": "our DFT code", "known_error": "In our tests on 61 crystals, our DFT code and VASP agreed within 0.05 eV on a centre and 1 point on a share nine times in ten, but another choice of orbitals often changes a share by 10 to 60% of itself, and typically moves a centre by 0.1 eV, or by 0.3 for an early metal's d and 0.7 for a metal's p."}, "notes": ["Our DFT code projects the states on free atoms' orbitals, made orthogonal by Löwdin's method, and our own script averages over energy, so counts and shares are approximate.", "A shell's centre is the mean energy of the middle 80% of its filled states, over all its element's atoms, and its marks are the means around their 10% and 90% points. Its count includes its share of the bonds, so a formally empty shell has one too.", "Energies are from the Fermi level, and states are counted down to −12 eV, or −17 for Ga 4s, Ga 4p and Al 3p. A shell may have gaps between its marks, so its centre is a mean and needn't be a level. Weight in a distant band can pull a mark far out, and the centre too.", "Densities of states are of both spins, and are converged to about 5%, except beside narrow peaks and in dips. Those at the Fermi level are averaged over about 0.1 eV, so beside a steep edge they take in its tail.", "The rest of the states lies in shells that aren't named, such as most elements' outer s, or in no orbital, as between the atoms. Most metals' empty p shells aren't projected on, so their neighbours' counts and shares take in part of that weight."], "values": {"filled_shells": {"Ni 3d": {"electrons_per_atom": 8.9, "centre_eV": -2.08, "lower_mark_eV": -3.8, "upper_mark_eV": -0.6}, "Ga 4s": {"electrons_per_atom": 1.2, "centre_eV": -7.78, "lower_mark_eV": -10.1, "upper_mark_eV": -3.9}, "Ga 4p": {"electrons_per_atom": 2.6, "centre_eV": -4.31, "lower_mark_eV": -7.6, "upper_mark_eV": -1.6}, "Al 3p": {"electrons_per_atom": 2.4, "centre_eV": -4.58, "lower_mark_eV": -8.5, "upper_mark_eV": -1.6}}, "states_at_the_fermi_level_per_eV_per_atom": 0.6, "mean_states_per_eV_per_atom_in_ranges_from_the_fermi_level": {"−1.5 to 0 eV": 1.16, "−0.3 to 0 eV": 0.73, "0 to 0.3 eV": 0.52, "0 to 1.5 eV": 0.37}, "shares_at_the_fermi_level_percent": {"Ni 3d": 74, "Al 3p": 10, "Ga 4p": 7, "Ga 4s": 1, "the rest": 8}, "states_at_the_fermi_level_per_eV_per_atom_of_its_element": {"Ni 3d": 0.71, "Ga 4s": 0.053, "Ga 4p": 0.34, "Al 3p": 0.24}}, "structure": {"cell": {"a": 4.036, "c": 11.193}, "sites": [["Ni", "2a", 0, 0, 0], ["Ni", "8g", 0, 0.5, 0.1249], ["Ga", "2b", 0, 0, 0.5], ["Al", "4e", 0, 0, 0.2442]], "relaxed_in": "r²SCAN", "starting_structure": "a calculated one from the Alexandria database"}, "ground_state": {"method": "r²SCAN", "program": "our DFT code", "energy_above_hull_meV_per_atom": 53, "magnetic_order": "none"}, "notes_on_the_results": {"notes": ["Within 1.5 eV of the Fermi level the density of states, per eV and atom and averaged over about 0.1 eV, is highest (2.98) at −0.75 eV. It stays above half of that from −0.93 to −0.58 eV. Within 1.5 eV of the Fermi level it is lowest (0.24) at the upper end of that range.", "The remaining notes are on the crystal's structure and ground state.", "The crystal lies 53 meV per atom above another structure of this formula, one from OQMD in space group Cmmm."]}, "run_times": {"this_property": ["Our DFT code, r²SCAN single point with density of states (8 atoms, 9×9×9 k-mesh, 17×17×17 k-mesh for the density of states): 13 s on 16 vCPUs (Intel Xeon)."]}}